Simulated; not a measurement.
{"formula": "HoGa3", "space_group": "Pm-3m", "property": "Bader charges", "method": {"name": "r²SCAN, with Bader's analysis of the density", "program": "our DFT code", "known_error": "In our tests on ten compounds of lanthanides with 4f in the core, our DFT code's charge on the lanthanide was 0.03 to 0.08 e higher than VASP's, and no other element's differed by more."}, "notes": ["A Bader charge is not an oxidation state: in a salt it's usually smaller, and in an alloy it also counts how the atoms share the space.", "Our own script averages the atoms' charges, and gives any maximum of the density on a bond between two like atoms of a non-metal or metalloid to those atoms.", "Electrons between the atoms, as in an electride, count as an atom's unless the density has a maximum there.", "The remaining notes are on the crystal's structure and ground state.", "A real form can lie above another if it is made at high pressure or temperature. DFT can also misrank two forms, as r²SCAN puts rutile above anatase, and hcp Co above bcc.", "Ho is calculated as trivalent, with its 4f electrons held in the core, so their moment and levels are left out. Its PAW file is pslibrary's, regenerated with an added f projector that was set by agreement with VASP."], "caution": "The crystal's structure or ground state is in some doubt; see the notes after the results.", "values": {"mean_charges_e": {"Ho": 1.36, "Ga": -0.45}, "mean_basin_volumes_Å3": {"Ho": 15.9, "Ga": 19.7}}, "structure": {"cell": {"a": 4.216}, "sites": [["Ho", "1a", 0, 0, 0], ["Ga", "3c", 0, 0.5, 0.5]], "relaxed_in": "r²SCAN", "starting_structure": "a measured one from the Crystallography Open Database"}, "ground_state": {"method": "r²SCAN", "program": "our DFT code", "energy_above_hull_meV_per_atom": 24, "magnetic_order_without_4f_moments": "none"}, "notes_on_the_results": {"notes": ["The remaining notes are on the crystal's structure and ground state.", "The crystal lies 24 meV per atom above another structure of this formula, one from the Materials Project in space group P6_3/mmc."]}, "run_times": {"this_property": ["Our DFT code, r²SCAN single point with Bader charges (4 atoms, 2,916 k-points): 8 s on 4 vCPUs (AMD EPYC)."]}}